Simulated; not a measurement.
{"formula": "Cr2RuC", "space_group": "R3m", "property": "magnetic ground state among collinear orders", "method": {"name": "r²SCAN", "program": "dft", "known_error": "On metals of V to Ni other than oxides and halides in our tests, it told rightly whether a magnet has a net moment or is an antiferromagnet in 82 of 96, made strong magnets' net moments 14% too large on average, and gave moments to 13 of 22 that have no magnetic order. Its competing phases and elements may have used any of our builds. Put on one zero, their energies agreed within 0.13 meV per atom in nine of ten, but about one magnetic run in fifty ended in another state."}, "notes": ["The moments are spins alone, and a site's is that within a sphere whose radius is about 0.4 of its atom's shortest bond.", "A label such as Cr1 counts that element's sites, in the structure's order.", "r²SCAN puts the magnetic metals Cr, Fe and Co too low in energy beside many of their compounds, so one that has been made can seem unstable, most of all where that element is among its competing phases.", "Plain r²SCAN's moments in the antiferromagnetic metals that we tested were about right where the measured ones are large, but 1 to 2 μB too high where those are about 2 μB or less. Plain r²SCAN also gives moments, small or large, to many metals that have no magnetic order."], "caution": "Some of these results are doubtful; see the notes after them.", "structure": {"cell": {"a": 2.782, "c": 19.197}, "sites": [["Cr", "3a", 0, 0, 0], ["Cr", "3a", 0, 0, 0.2164], ["Ru", "3a", 0, 0, 0.4411], ["C", "3a", 0, 0, 0.6064]], "relaxed_in": "r²SCAN", "starting_structure": "a calculated one from the Alexandria database"}, "values": {"magnetic_order": "antiferromagnetic", "kind_of_order_is_decided_in_this_method": true, "net_moment_μB_per_formula_unit": 0.0, "site_moments_μB": {"Cr1": [1.23, -1.23], "Cr2": [0.81, -0.81]}, "list_of_orders": [{"order": "the ground state's order (spins opposed in 1/3 of the Cr1–Cr2 pairs at 2.72 Å, all at 3.89 Å, all at 4.15 Å and 2/3 of the Cr1–Cr1 pairs at 6.55 Å)", "energy_meV_per_magnetic_atom": -16.4}, {"order": "spins opposed in 1/3 of the Cr1–Cr2 pairs at 2.72 Å, all at 3.89 Å, none at 4.15 Å and 1/3 of the Cr1–Cr1 pairs at 6.55 Å (0.4 to 0.9 μB on Cr)", "energy_meV_per_magnetic_atom": -10.1}, {"order": "spins opposed in 1/3 of the Cr1–Cr2 pairs at 2.72 Å, all at 3.89 Å, none at 4.15 Å and 1/3 of the Cr1–Cr1 pairs at 6.55 Å (0.3 to 0.9 μB on Cr)", "energy_meV_per_magnetic_atom": -10.1}, {"order": "parallel spins (0.2 to 0.7 μB on Cr)", "energy_meV_per_magnetic_atom": 0}]}, "ground_state": {"method": "r²SCAN", "program": "dft", "energy_above_hull_meV_per_atom": 70}, "notes_on_the_results": {"notes": ["By their coarse meshes of k-points, the list's energies can be several meV off.", "Spins are opposed in 1/3 of the Cr1–Cr2 pairs at 2.76 Å and in 2/3 of the Cr1–Cr1 pairs at 2.78 Å. The spins form (012) layers 1.0 to 1.3 Å apart, two up and two down.", "This is the lowest state found from 16 collinear starts. The list's distances and energies, per Cr, are from rougher runs with fewer k-points, on the structure relaxed from parallel spins. With the two compared states relaxed and with the full k-points, this state lies 22 meV per Cr below parallel spins. The list leaves out further states, from −3.3 up.", "In its magnetic order, a distortion strains the crystal by up to 0.2% and shifts atoms by up to 0.01 Å, which is averaged out in the structure that is given."]}}